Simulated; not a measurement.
{"formula": "Ag7In2Ga2", "space_group": "C2/m", "property": "Bader charges", "method": {"name": "r²SCAN, with Bader's analysis of the density", "program": "our DFT code", "known_error": "In our tests on over 100 crystals, our DFT code's and VASP's mean charges of an element differed by 0.01 e in the median, and by about 0.3 e at most, in perchlorates, where our DFT code's match a calculation with all the electrons."}, "notes": ["Sites are numbered by element in the order of the structure's list, and are given only where an element's atoms differ by 0.05 e or more.", "A Bader charge is not an oxidation state: in a salt it's usually smaller, and in an alloy it also counts how the atoms share the space.", "Our own script averages the atoms' charges, and gives any maximum of the density on a bond between two like atoms of a non-metal or metalloid to those atoms.", "Electrons between the atoms, as in an electride, count as an atom's unless the density has a maximum there."], "structure": {"cell": {"a": 10.01, "b": 9.638, "c": 4.994, "beta": 121.15}, "sites": [["Ag", "2a", 0, 0, 0], ["Ag", "4i", 0.3996, 0, 0.6317], ["Ag", "8j", 0.1715, 0.2441, 0.1747], ["In", "4h", 0, 0.1844, 0.5], ["Ga", "4i", 0.2805, 0, 0.0122]], "relaxed_in": "r²SCAN", "starting_structure": "a calculated one from the Alexandria database"}, "values": {"mean_charges_e": {"Ag": -0.17, "In": 0.4, "Ga": 0.2}, "charges_of_unlike_sites_e": {"Ag1": -0.21, "Ag2": -0.13, "Ag3": -0.18}, "mean_basin_volumes_Å3": {"Ag": 18.9, "In": 20.5, "Ga": 16.4}}, "ground_state": {"method": "r²SCAN", "program": "our DFT code", "energy_above_hull_meV_per_atom": 66, "magnetic_order": "none"}, "run_times": {"this_property": ["Our DFT code, r²SCAN single point with Bader charges (11 atoms, 486 k-points): 19 s on 16 vCPUs (AMD EPYC)."]}}